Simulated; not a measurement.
{"formula": "Bi12GeO20", "space_group": "I23", "property": "point defect", "of": {"defect": "O vacancy", "site": ["O", "8c", 0.1004, 0.1004, 0.1004]}, "method": {"name": "DD-RSH-CAM supercell at one k-point, with the atoms held where r²SCAN left them after a search in PBEsol, and corrected for its size", "program": "VASP 6.6.1, with our DFT code for the band gap and the permittivities, and pydefect 0.10.1 for the correction", "known_error": "Seven anion vacancies' levels were 0.2 eV from measured ones on average."}, "notes": ["VASP then ran DD-RSH-CAM on four of the defect's structures and on the perfect cell, with the atoms held. Those are the states that were stable in r²SCAN or might become so, and the hybrid hasn't tested any other charge. The valence-band top is the perfect cell's highest level, moved by r²SCAN's step from its k-point to the true top, and the gap of 4.3 eV is DD-RSH-CAM's by our DFT code. These values leave out spin–orbit coupling, which narrows the ground state's gap by 0.32 eV. DD-RSH-CAM's share of exact exchange falls from 100% at short range to 18% at long range, which is the inverse of the crystal's electronic permittivity, and is half way between at 0.4 Å.", "In our tests on nine oxides of Zn, Cd or main-group metals, DD-RSH-CAM's gap was always wider than the measured one, by 0.7 eV on average. So this gap may be too wide, and levels may lie nearer one edge or both than is given.", "The remaining notes are on the crystal's structure and ground state.", "With spin–orbit coupling a gap in r²SCAN is usually too narrow, so it needn't be nearer the real one than the gap without."], "caution": "Some of these results are doubtful; see the notes after them.", "values": {"host_band_gap_eV": 4.27, "stable_charges": [2, 0], "further_charges_may_be_stable": true, "transition_levels": [{"charges": "+2/0", "above_valence_band_eV": 3.17, "below_conduction_band_eV": 1.1}]}, "structure": {"cell": {"a": 10.191}, "sites": [["Bi", "24f", 0.0165, 0.1762, 0.6813], ["Ge", "2a", 0, 0, 0], ["O", "8c", 0.1004, 0.1004, 0.1004], ["O", "8c", 0.3049, 0.3049, 0.3049], ["O", "24f", 0.0127, 0.3663, 0.2514]], "relaxed_in": "r²SCAN", "starting_structure": "a measured one from the Crystallography Open Database"}, "ground_state": {"method": "r²SCAN", "program": "our DFT code", "energy_above_hull_meV_per_atom": 0, "magnetic_order": "none"}, "notes_on_the_results": {"notes": ["Charges from +2 to 0 were calculated, in a supercell of 66 atoms whose images lie 10.2 Å apart. There, at one mean-value k-point, away from Γ, VASP relaxed seven defect structures with PBEsol, and then, with r²SCAN, the best at each charge that the defect held. A relaxation stops, often at its first step in the second functional, once it is predicted to gain under 4 meV more in the first or 8 meV in the second, and that gain is counted. One that runs out of steps may have up to 50 meV left. The size correction (after Kumagai and Oba) uses a static permittivity of 37. Of three sites it is on the one that is lowest at a charge of +2, by 0.04 and 0.25 eV in PBEsol. Its other charges were started only there, and on another site its levels may differ.", "As the Fermi level rises through the gap, the defect's charge goes from +2 to 0. (+2/0) lies 3.17 eV above the valence-band top and 1.10 eV below the conduction-band bottom. It takes more than one electron at once (negative U), and there the charge +1 lies 0.62 eV higher. No negative state was found to be stable in the gap.", "Counting from the valence-band top, the study from r²SCAN's energies, in HSE06's gap of 3.6 eV, has (+2/0) at 2.35 eV. That puts (+2/0) 1.28 eV below HSE06's conduction-band bottom.", "At a charge of +2, its nearest Ge (at first 1.77 Å away) moves about 0.75 Å outwards. At a charge of 0, its nearest Ge (at first 1.77 Å away) moves about 0.25 Å inwards.", "At a charge of 0, DD-RSH-CAM leaves a force of 1.2 eV/Å, net of any in the perfect cell, on an atom, so that state might gain up to some tenths of an eV by relaxing.", "No run was made at a negative charge, since the search stops where PBEsol shows no level of the defect's own for more electrons, so such a state isn't ruled out.", "The remaining notes are on the crystal's structure and ground state.", "The ground state's band edges weren't searched for again with spin–orbit coupling, so its gap with that may be too wide.", "Without spin–orbit coupling, a wide gap in r²SCAN of an oxide of Bi is typically within about 10% of the measured edge of absorption."]}, "run_times": {"this_property": ["Our DFT code, r²SCAN DFPT permittivity and Born charges with their ground state (33 atoms, 3×3×3 k-mesh, further k-points of its own for the field's response): 5 s on one H100 GPU.", "Our DFT code, RPA@r²SCAN dielectric matrix at one q-point with its ground state (33 atoms, 1 k-point, 2,208 empty bands, 100 eV screening cutoff): 74 s on 16 vCPUs (AMD EPYC).", "Our DFT code, DD-RSH-CAM single point (33 atoms, 3×3×3 k-mesh): 1.8 min on 16 vCPUs (AMD EPYC).", "Our DFT code, DD-RSH-CAM's screened stand-in single point with band energies (33 atoms, 3×3×3 k-mesh, bands at 2 k-points): 3.0 min on 16 vCPUs (AMD EPYC).", "Our DFT code, r²SCAN single point (33 atoms, 5×5×5 k-mesh): 55 s on 4 vCPUs (Intel Xeon 6975P-C).", "Our DFT code, HSE06 single point with band energies (33 atoms, 3×3×3 k-mesh, bands at 2 k-points): 2.7 min on 16 vCPUs (Intel Xeon).", "Our DFT code, r²SCAN single point with band energies (33 atoms, 32 k-points, bands at 4 k-points): 27 s on 4 vCPUs (AMD EPYC).", "Our DFT code, r²SCAN DFPT Γ-point phonons, permittivity and Born charges with their ground state (33 atoms, 3×3×3 k-mesh, further k-points of its own for the field's response): 2.0 min on 16 vCPUs (AMD EPYC).", "pydefect, finite-size charge corrections, 17 runs: 2 to 5 s each on 4 vCPUs (AMD EPYC), summing to 46 s.", "Its runs, timed or not, include those on the perfect crystal, and the semilocal search for the defect's structures."]}}